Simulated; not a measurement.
{"formula": "Ti4Bi2P", "space_group": "I4/mcm", "property": "optical response and colour of a metal", "method": {"name": "r²SCAN", "program": "dft", "known_error": "In our tests on 21 metals, its reflectance near 633 nm missed the measured one by 4 percentage points in the median, but by 19 to 28 in copper, TiN and AuAl₂, and in an earlier test by 38 in VN."}, "notes": ["The spectrum is that of independent particles, without local fields or spin–orbit coupling. The free electrons' damping isn't calculated, but taken as 0.1 eV. The transitions between bands are smeared by 0.1 eV, and their lifetimes, which would smooth peaks and dips, are left out.", "A reflectance is a flat surface's at normal incidence, and the colour is that of its mirror reflection in daylight. They and ε are means over polarisations. The film is free-standing and has that mean ε, and the sunlight is AM1.5G. The sphere is far smaller than the wavelength, and a value for a range is a mean over photon energy.", "The lowest plasmon is taken as the first energy at which ε₁ rises through zero with an ε₂ under 2, or under 5 if that zero is sharp. The strongest peak of energy loss can lie far higher. Over 8 eV ε₁ often grazes zero, so the plasmon can be many eV wide, and another zero could have counted. Its energy hasn't been tested against measurement."], "structure": {"cell": {"a": 10.45, "c": 4.88}, "sites": [["Ti", "16k", 0.0788, 0.1933, 0], ["Bi", "8h", 0.1414, 0.6414, 0], ["P", "4a", 0, 0, 0.25]], "relaxed_in": "r²SCAN", "starting_structure": "a guess, made by putting other elements into another crystal's structure, and relaxing or resizing it with learned potentials"}, "values": {"unscreened_plasma_energy_of_free_electrons_eV": 2.31, "least_unscreened_plasma_energy_over_polarisations_eV": 1.96, "polarisation_of_plasmon_and_onset": "along c", "lowest_plasmon_eV": 17.95, "interband_onset_eV": null, "reflectance_percent": {"450 nm": 45, "550 nm": 50, "633 nm": 54, "650 nm": 55}, "permittivity_at_633_nm": {"ε1": 1.0, "ε2": 22}, "interband_ε2": {"0.5 eV": 42, "0.75 eV": 28, "1 eV": 26, "1.25 eV": 28, "1.5 eV": 28, "2 eV": 21, "3 eV": 13, "5 eV": 11}, "colour_CIELAB": {"L*": 76, "a*": 2, "b*": 6, "C*": 7}, "sunlight_absorbed_by_an_opaque_piece_percent": 47, "daylight_through_a_10_nm_film_percent": 26, "width_of_hyperbolic_range_eV": 0.0, "absorption_of_a_small_sphere_in_water_um2_per_um3": {"400 to 700 nm": 15, "700 to 1350 nm": 4.3}, "mean_interband_ε2_from_800_to_2500_nm": 29}, "ground_state": {"method": "r²SCAN", "program": "dft", "energy_above_hull_meV_per_atom": 1, "magnetic_order": "none"}, "notes_on_the_results": {"notes": ["The free electrons' plasma energy is 2.31 eV (2.0 across c and 2.9 along c). The plasmon is given for light polarised along c, where the crystal conducts best. That polarisation's ε₁ first rises through zero at 0.83 eV, but with an ε₂ of 20 that is too damped to count as a plasmon. The lowest zero that is sharp, or has little loss, is the plasmon at 17.95 eV.", "For light polarised along c, the ε₂ of the transitions between bands is already over 1 at 0.3 eV, the lowest energy that is looked at, so no onset is given. A clear window, in which it stays under 1 just above the plasmon, is looked for only where the plasmon lies under 5 eV.", "At 633 nm, by axis, ε is −1.0 + 22i across c and 5.0 + 22i along c. Depending on the polarisation, it reflects 56% across c and 52% along c, a contrast of 4 points.", "The absorption of a small sphere of it in water has no strong, clear peak between 0.5 and 5 eV, but rises to 45 μm² per μm³ by 5 eV. The sphere's plasmon needs ε₁ near −3.5 and a small ε₂.", "From 3.94 eV to 5.19 eV, ε₁ is negative for one polarisation and positive for another, and that is the widest of several such stretches. But to count as hyperbolic it has to be larger in size than ε₂ in both, and no such range is 0.05 eV wide. Within that stretch it comes nearest at 4.28 eV, where ε is 3.1 + 12i across c and −2.7 + 13i along c."]}, "run_times": {"this_property": ["r²SCAN single point with independent-particle optics (14 atoms, 320 k-points, 80-point k-mesh for the optics, 202 bands, k·p interpolation between the k-points): 1.8 min on 4 vCPUs (AMD EPYC)."]}}